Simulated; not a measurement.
{"formula": "La2YInO6", "space_group": "P2_1/c", "property": "electronic permittivity and Born charges", "method": {"name": "HSE06 perturbation theory, with the ions held, on the structure from r²SCAN", "program": "dft", "known_error": "In our tests of HSE06 on 19 crystals without moments, the electronic permittivity was typically 2% from the measured one, and at worst 35% too low."}, "notes": ["The indices and the reflectance, at normal incidence, hold well below the gap and above the vibrations, and the polarisability is by Clausius and Mossotti's relation. A single permittivity is a mean over directions, and the single index and the reflectance follow from the mean electronic permittivity. The principal indices are listed lowest first, and the birefringence is their spread.", "Tensors have x along a and y in the plane of a and b, and a Born tensor is that of the atom at its site's listed position, with a row for each direction of the field. An element's sites are numbered in the structure's order.", "The structure's stability wasn't tested in HSE06.", "The remaining notes are on the crystal's structure and ground state.", "The gap in r²SCAN is typically 20 to 30% too narrow, by our tests."], "structure": {"cell": {"a": 5.806, "b": 6.017, "c": 10.169, "beta": 124.36}, "sites": [["La", "4e", 0.2668, 0.0516, 0.7508], ["Y", "2a", 0, 0, 0], ["In", "2d", 0.5, 0, 0.5], ["O", "4e", 0.1321, 0.0521, 0.254], ["O", "4e", 0.2645, 0.6943, 0.0646], ["O", "4e", 0.3742, 0.1995, 0.0643]], "relaxed_in": "r²SCAN", "starting_structure": "a calculated one from the Alexandria database"}, "values": {"electronic_permittivity": 4.09, "refractive_index": 2.02, "principal_refractive_indices": [1.995, 2.032, 2.043], "birefringence": 0.048, "reflectance_below_the_gap": 0.115, "electronic_polarisability_Å3_per_formula_unit": 17.8, "electronic_permittivity_tensor": [[4.17, 0, 0.01], [0, 4.13, 0], [0.01, 0, 3.98]], "born_charges_e": [{"site": "La", "mean": 4.06, "tensor": [[4.29, -0.32, 0], [-0.13, 4.19, 0.02], [0, 0.01, 3.71]]}, {"site": "Y", "mean": 3.85, "tensor": [[3.89, -0.11, 0.13], [-0.15, 3.85, 0.18], [0.18, 0.13, 3.81]]}, {"site": "In", "mean": 3.42, "tensor": [[3.39, -0.09, -0.04], [-0.14, 3.44, -0.12], [-0.11, -0.08, 3.42]]}, {"site": "O1", "mean": -2.6, "tensor": [[-2.81, -0.48, 0.03], [-0.47, -2.3, -0.05], [0.04, -0.05, -2.69]]}, {"site": "O2", "mean": -2.55, "tensor": [[-2.53, 0.14, 0.01], [0.15, -2.81, 0.27], [0.01, 0.32, -2.31]]}, {"site": "O3", "mean": -2.54, "tensor": [[-2.59, -0.13, -0.08], [-0.15, -2.73, 0.18], [-0.09, 0.25, -2.32]]}]}, "ground_state": {"method": "r²SCAN", "program": "dft", "energy_above_hull_meV_per_atom": 13, "magnetic_order": "none"}, "run_times": {"this_property": ["HSE06 single point (20 atoms, 8 k-points): 21 s on 16 vCPUs (Intel Xeon).", "HSE06 DFPT permittivity and Born charges with their ground state (20 atoms, 8 k-points, further k-points of its own for the field's response): 1.7 min on 16 vCPUs (Intel Xeon).", "Together these used 32 vCPU-minutes."]}}